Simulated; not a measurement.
{"formula": "Y6FeSi2S14", "space_group": "P3", "property": "relaxed structure and formation energy", "method": {"name": "r²SCAN", "program": "dft", "known_error": "On compounds other than oxides and halides in our tests, it missed measured formation enthalpies by 0.06 eV per atom and volumes by 1.6% on average. Its competing phases and elements may have used any of our builds. Put on one zero, their energies agreed within 0.13 meV per atom in nine of ten, but about one magnetic run in fifty ended in another state."}, "notes": ["The hull is built from a list of measured and predicted phases of these elements, in the same method. Most of those were relaxed by a learned potential and then loosely by DFT, which in a few left the potential's cell as it was.", "In our tests the cohesive energies of 22 transition metals missed by 0.4 eV per atom on average, and a compound carries its elements' errors in proportion.", "A label such as Y1 counts that element's sites, in the structure's order.", "Our list of phases has no other structure of this formula, so none was compared.", "The relaxed crystal is itself among the listed phases, one from the Materials Project.", "Its gap is called direct or indirect in the zone of the magnetic cell, which is twice as large as the crystal's primitive cell and folds its bands.", "r²SCAN can choose the wrong magnetic order, or give one to a crystal that really has none."], "caution": "Some of these results are doubtful; see the notes after them.", "structure": {"cell": {"a": 9.82, "c": 5.695}, "sites": [["Y", "3d", 0.1311, 0.358, 0], ["Y", "3d", 0.356, 0.2253, 0.4982], ["Fe", "1a", 0, 0, 0.7859], ["Si", "1b", "1/3", "2/3", 0.4159], ["Si", "1c", "2/3", "1/3", 0.9094], ["S", "1b", "1/3", "2/3", 0.7841], ["S", "1c", "2/3", "1/3", 0.278], ["S", "3d", 0.0927, 0.2463, 0.5449], ["S", "3d", 0.1057, 0.5832, 0.2678], ["S", "3d", 0.2478, 0.1568, 0.0244], ["S", "3d", 0.5233, 0.1057, 0.7617]], "relaxed_in": "r²SCAN", "before_relaxation": {"source": "a calculated one from the Materials Project", "space_group": "P3", "cell": {"a": 9.88, "c": 5.647}, "sites": [["Y", "3d", 0.1232, 0.3553, 0], ["Y", "3d", 0.3549, 0.231, 0.5048], ["Fe", "1a", 0, 0, 0.7679], ["Si", "1b", "1/3", "2/3", 0.4174], ["Si", "1c", "2/3", "1/3", 0.9166], ["S", "1b", "1/3", "2/3", 0.7895], ["S", "1c", "2/3", "1/3", 0.2884], ["S", "3d", 0.0861, 0.2449, 0.5286], ["S", "3d", 0.107, 0.5883, 0.2675], ["S", "3d", 0.2463, 0.1613, 0.0077], ["S", "3d", 0.5212, 0.1071, 0.7654]]}}, "values": {"formation_energy_eV_per_atom": -1.83, "energy_above_hull_meV_per_atom": 0, "cohesive_energy_eV_per_atom": 5.31, "band_gap_eV": 0.98, "gap_is_direct": false, "least_direct_gap_eV": 1.0, "density_g_per_cm3": 3.82, "volume_Å3_per_atom": 20.68, "magnetic_order": "antiferromagnetic", "kind_of_order_is_decided_in_this_method": false, "net_moment_μB_per_formula_unit": 0.0, "dimensions_of_bonding": 3, "is_polar": true, "nearest_neighbours_Å": {"Si–S": 2.1, "Fe–S": 2.52, "Y–S": 2.71}, "neighbours": {"Y1": "8 S at 2.73 to 3.25 Å and 1 Fe at 3.31 Å", "Y2": "8 S at 2.71 to 3.14 Å", "Fe": "6 S (3 at 2.52 and 3 at 2.53 Å) and 3 Y at 3.31 Å [FeS₆ octahedron, angles 86 to 94°]", "Si1 and Si2": "4 S at 2.10 to 2.13 Å [SiS₄ tetrahedron, angles 105 to 113°]", "S1, S2, S4 and S6": "1 Si at 2.10 to 2.13 Å and 3 Y at 2.79 to 2.99 Å", "S3": "1 Fe at 2.52 Å and 4 Y (3 at 2.71 to 2.77 and 1 at 3.25 Å)", "S5": "1 Fe at 2.53 Å and 4 Y at 2.73 to 3.14 Å"}, "shortest_distances_of_other_pairs_Å": {"Y–Si": 3.56}, "lowest_mixture_of_other_formulas": [{"formula": "Y4Si3S12", "space_group": "P2_1/c", "share_of_atoms": 0.551, "formation_energy_eV_per_atom": -1.633, "structure_is_by_analogy": true}, {"formula": "Y2S3", "space_group": "Ia-3", "share_of_atoms": 0.362, "formation_energy_eV_per_atom": -2.408, "structure_is_by_analogy": true}, {"formula": "FeS", "space_group": "P4/nmm", "share_of_atoms": 0.087, "formation_energy_eV_per_atom": -0.55, "structure_is_from": "the Materials Project"}], "energy_above_that_mixture_meV_per_atom": -10}, "notes_on_the_results": {"notes": ["DFT reaches this structure both by itself and after a learned potential has taken the relaxation's first steps. No distortion of lower symmetry was looked for, except any that an order of spins or orbitals brings, so the crystal may be unstable against one.", "The lowest orders that were compared lie within 1 meV per magnetic atom of each other, so in this method the crystal would order only below about 10 K, if at all, unless other pairs of spins couple more strongly.", "Through its 8 S, each Y shares faces with 2 Y and 1 Fe, edges with 4 Y and 1 Si, and corners with 6 Y, 1 Fe and 2 Si. Through its 6 S, Fe shares faces with 6 Y, and corners with 6 Y. Through its 4 S, each Si shares edges with 3 Y, and corners with 6 Y.", "The formation energy is relative to hcp Y (ferromagnetic in r²SCAN, unlike the real metal; the moments lower that metal by about 40 meV per Y atom), ferromagnetic bcc Fe, diamond Si and orthorhombic S₈.", "The Y₂S₃ in the mixture lies 9 meV per atom below a measured form, which is in space group P2_1/m (COD 4030479).", "The magnetic order is undecided, since the lowest states are too close to rank with confidence.", "A distortion to a lower symmetry strains the crystal by up to 0.4% and shifts atoms by up to 0.04 Å, which is averaged out in the structure that is given. Before that averaging, Fe has 6 S at 2.49 to 2.56 Å.", "Without a U, the gap in r²SCAN of a compound with moments on an open d shell can be several times too narrow."]}, "run_times": {"relaxation_and_ground_state": ["The learned potential PET-OMat, first guess at the structure, which DFT may not use (23 atoms): 12 s on 4 vCPUs (AMD EPYC).", "r²SCAN single point, 2 runs (23 atoms, 24 k-points, spin-polarised): 65 to 85 s each on 4 vCPUs (AMD EPYC).", "r²SCAN single point, 5 runs (spin-polarised): from 19 s (23 atoms, 36 k-points, light settings) to 82 s (23 atoms, 225 k-points) on 16 vCPUs (AMD EPYC), summing to 3.9 min.", "r²SCAN relaxation, 2 runs (23 atoms, spin-polarised): 2.7 min (36 k-points, 8 steps) and 6.0 min (112 k-points, 10 steps) on 16 vCPUs (AMD EPYC).", "r²SCAN single point, 17 runs: from 11 s (23 atoms, 112 k-points, light settings) to 4.1 min (46 atoms, 64 k-points, spin-polarised, light settings) on 16 vCPUs (AMD EPYC), summing to 17 min.", "r²SCAN relaxation, 2 runs (spin-polarised): 93 s (23 atoms, 45 k-points, 9 steps) and 2.5 min (46 atoms, 20 k-points, 6 steps) on 16 vCPUs (AMD EPYC).", "r²SCAN single point with band energies, 2 runs (46 atoms, 48 k-points, spin-polarised): 4.1 min (bands at 46 k-points) and 6.0 min (bands at 125 k-points) on 16 vCPUs (AMD EPYC).", "Together these used 12 vCPU-hours."]}}